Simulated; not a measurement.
{"formula": "InGaS3", "space_group": "Cmc2_1", "property": "point defect", "of": {"defect": "S vacancy", "site": ["S", "4a", 0, 0.0646, 0.7064]}, "method": {"name": "HSE06 supercell at one k-point, with the atoms held where r²SCAN+rVV10 left them after a search in PBEsol, and corrected for its size", "program": "VASP 6.6.1, with our DFT code for the band gap and the permittivities, and pydefect 0.10.1 for the correction", "known_error": "Seven anion vacancies' levels were 0.5 eV from measured ones on average."}, "notes": ["Charges from +2 to −2 were calculated, in a supercell of 50 atoms whose images lie 9.7 Å apart. There, at one mean-value k-point, away from Γ, VASP relaxed 16 defect structures with PBEsol, and then, with r²SCAN+rVV10, the best at each charge that the defect held. A relaxation stops, often at its first step in the second functional, once it is predicted to gain under 4 meV more in the first or 8 meV in the second, and that gain is counted. One that runs out of steps may have up to 50 meV left. The size correction (after Kumagai and Oba) uses a static permittivity of 6.7 to 12.6 by axis. Of three sites it is on the one that is lowest at a charge of +2, by 0.07 and 0.29 eV in PBEsol. Its other charges were started only there, and on another site its levels may differ.", "Only the nearest neighbours are listed, so longer bonds may be left out.", "The remaining notes are on the crystal's structure and ground state.", "The gap in r²SCAN+rVV10 is typically 20 to 30% too narrow, by our tests."], "caution": "Some of these results are doubtful; see the notes after them.", "structure": {"cell": {"a": 3.763, "b": 19.235, "c": 6.157}, "sites": [["In", "4a", 0, 0.1667, 0], ["Ga", "4a", 0, 0.3856, 0.0555], ["S", "4a", 0, 0.0646, 0.7064], ["S", "4a", 0, 0.2797, 0.2402], ["S", "4a", 0, 0.3969, 0.6948]], "relaxed_in": "r²SCAN+rVV10", "starting_structure": "a calculated one from the Materials Project"}, "values": {"host_band_gap_eV": 2.77, "stable_charges": [2, 0, -2], "further_charges_may_be_stable": true, "transition_levels": [{"charges": "+2/0", "above_valence_band_eV": 1.69, "below_conduction_band_eV": 1.08}, {"charges": "0/-2", "above_valence_band_eV": 2.61, "below_conduction_band_eV": 0.16}]}, "ground_state": {"method": "r²SCAN+rVV10", "program": "our DFT code", "energy_above_hull_meV_per_atom": 0, "magnetic_order": "none"}, "notes_on_the_results": {"notes": ["VASP then ran HSE06 on five of the defect's structures and on the perfect cell, with the atoms held. Those are the states that were stable in r²SCAN or might become so, and the hybrid hasn't tested any other charge. The valence-band top is the perfect cell's highest level, moved by r²SCAN's step from its k-point to the true top, and the gap of 2.8 eV is HSE06's by our DFT code.", "As the Fermi level rises through the gap, the defect's charge seems to go from +2 to 0, then −2. (+2/0) lies 1.69 eV above the valence-band top and 1.08 eV below the conduction-band bottom. It takes more than one electron at once (negative U), and there the charge +1 lies 0.42 eV higher. (0/−2) lies 2.61 eV above the valence-band top and 0.16 eV below the conduction-band bottom. It takes more than one electron at once, but there the charge −1 lies 0.01 eV higher, so near that a negative U isn't shown.", "Counting from the valence-band top, the study from r²SCAN+rVV10's energies, in the same gap, has (+2/0) at 1.57 eV; (0/−1) at 2.47 eV; (−1/−2) at 2.54 eV.", "At a charge of +2, its 2 nearest Ga (at first 2.31 Å away) move about 0.6 Å outwards, and its nearest In (at first 2.67 Å away) moves about 0.25 Å outwards. At a charge of 0, its 2 nearest Ga (at first 2.31 Å away) move about 0.35 Å inwards, and its nearest In (at first 2.67 Å away) moves about 0.35 Å outwards. At a charge of −2, one In atom nearby moves 1.8 Å towards the site, and then has 2 Ga at 2.66 Å and 3 S at 2.71 to 3.15 Å.", "That near the conduction-band bottom, and at so high a charge, (0/−2) may not lie in the gap at all, given the error of the correction for the cell's size.", "The study in r²SCAN has these doubts, which the hybrid hasn't tested. A separate search, for the crystal's doping limits, found this defect lower, with a formation energy at the valence-band top of 3.71 eV at a charge of −1 and 6.18 eV at −2, though perhaps on another site. So a stable charge or a level may be missing or wrong here.", "HSE06 often makes so wide a gap too narrow, by a few tenths of an eV or, in the widest, by over 2 eV, so levels may lie further from one edge or both than is given, and one just inside the true gap may be missed."]}, "run_times": {"this_property": ["Our DFT code, r²SCAN single point, 2 runs (10 atoms): 9 s (40 k-points) and 22 s (200 k-points) on 4 vCPUs (AMD EPYC).", "Our DFT code, r²SCAN single point with band energies, 3 runs (10 atoms): from 12 s (40 k-points, bands at 14 k-points) to 25 s (40 k-points, bands at 63 k-points) on 4 vCPUs (AMD EPYC), summing to 50 s.", "Our DFT code, HSE06 single point with band energies (10 atoms, 48 k-points, bands at 4 k-points): 66 s on 16 vCPUs (AMD EPYC).", "Our DFT code, r²SCAN DFPT Γ-point phonons, permittivity and Born charges with their ground state (10 atoms, 60 k-points, further k-points of its own for the field's response): 38 s on 16 vCPUs (AMD EPYC).", "pydefect, finite-size charge corrections, 20 runs: 2 to 3 s each on 4 vCPUs, summing to 50 s.", "Its runs, timed or not, include those on the perfect crystal, and the semilocal search for the defect's structures."]}}